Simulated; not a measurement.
{"formula": "LiAm(CO3)2", "space_group": "C2/c", "property": "relaxed structure and formation energy", "method": {"name": "r²SCAN", "program": "dft", "known_error": "On compounds of Pa to Cm in our tests, with or without rVV10, it missed over 50 measured formation enthalpies by 0.07 to 0.08 eV per atom and 147 volumes by 2.2% on average."}, "notes": ["DFT took every step of the relaxation. No distortion of lower symmetry was looked for, except any that an order of spins or orbitals brings, so the crystal may be unstable against one.", "The values with spin–orbit coupling rest on a further run, with no atom moved and the spins started along c. All the others leave it out. With Pa to Cm we haven't tested the coupling's effect on the formation energy against measurement, and it can differ much between functionals and between programs.", "The hull is built from a list of measured and predicted phases of these elements, in the same method. Most of those were relaxed by a learned potential and then loosely by DFT, which in a few left the potential's cell as it was.", "In our tests the cohesive energies of Th to Cm missed by up to 1 eV per atom.", "The density takes Am's mass number as 243.", "A label such as O1 counts that element's sites, in the structure's order.", "Our list of phases has no other structure of this formula, so none was compared.", "Nearly all the compounds of Am from which the hull is built are copies of like elements' compounds, so a missing competing phase is likelier than usual.", "A partly filled 5f shell has several states in r²SCAN, and a calculation can end in one that is up to 0.1 eV per atom above the lowest, with another gap and another ranking of the magnetic orders. In our tests against measurement, r²SCAN bound trivalent americium too weakly, by about 0.8 eV for each Am atom, and tetravalent by 0.4. So it can make americium divalent where it really isn't.", "The moments on americium are the spins alone, without the orbital moment. In trivalent americium, the usual kind, the orbital moment cancels the spin, so americium may really have no moment.", "Americium has no stable isotope, so this crystal is radioactive.", "With spin–orbit coupling a gap in r²SCAN is usually too narrow, so it needn't be nearer the real one than the gap without.", "r²SCAN can choose the wrong magnetic order, or give one to a crystal that really has none."], "caution": "Some of these results are doubtful; see the notes after them.", "structure": {"cell": {"a": 9.946, "b": 7.786, "c": 6.779, "beta": 124.16}, "sites": [["Li", "4e", 0, 0.2502, 0.25], ["Am", "4e", 0, 0.8136, 0.25], ["C", "8f", 0.2308, 0.4474, 0.6299], ["O", "8f", 0.1202, 0.3354, 0.5591], ["O", "8f", 0.1199, 0.0822, 0.1931], ["O", "8f", 0.2048, 0.4065, 0.0282]], "relaxed_in": "r²SCAN", "before_relaxation": {"source": "a guess, made by putting other elements into another crystal's structure, with its cell estimated from like compounds, by learned potentials and a fit to DFT's volumes", "space_group": "C2/c", "cell": {"a": 9.924, "b": 7.739, "c": 6.755, "beta": 124.58}, "sites": [["Li", "4e", 0, 0.246, 0.25], ["Am", "4e", 0, 0.8116, 0.25], ["C", "8f", 0.2294, 0.4482, 0.6305], ["O", "8f", 0.1172, 0.3355, 0.5598], ["O", "8f", 0.1198, 0.0817, 0.1912], ["O", "8f", 0.203, 0.4057, 0.0256]]}}, "values": {"formation_energy_eV_per_atom": -2.165, "energy_above_hull_meV_per_atom": 0, "cohesive_energy_eV_per_atom": 5.78, "band_gap_eV": 0.64, "gap_is_direct": true, "least_direct_gap_eV": 0.64, "density_g_per_cm3": 5.66, "volume_Å3_per_atom": 10.86, "magnetic_order": "ferromagnetic", "kind_of_order_is_decided_in_this_method": false, "net_moment_μB_per_formula_unit": 6.0, "formation_energy_with_spin_orbit_eV_per_atom": -2.177, "band_gap_with_spin_orbit_eV": 0.5, "dimensions_of_bonding": 3, "is_polar": false, "nearest_neighbours_Å": {"C–O": 1.27, "Li–O": 1.86, "Am–O": 2.49}, "neighbours": {"Li": "4 O (2 at 1.86 and 2 at 1.95 Å) [LiO₄, with angles of 95, 96, 113 and 138°]", "Am": "10 O at 2.49 to 2.66 Å", "C": "3 O (1 at 1.27, 1 at 1.28 and 1 at 1.30 Å)", "O1": "1 C at 1.27 Å, 1 Li at 1.86 Å and 1 Am at 2.49 Å", "O2": "1 C at 1.30 Å, 1 Li at 1.95 Å and 2 Am at 2.54 and 2.66 Å", "O3": "1 C at 1.28 Å and 2 Am at 2.52 and 2.54 Å"}, "shortest_distances_of_other_pairs_Å": {"Am–C": 2.97, "Li–Am": 3.4}, "lowest_mixture_of_other_formulas": [{"formula": "Am2O2(CO3)", "space_group": "Cmcm", "share_of_atoms": 0.4, "formation_energy_eV_per_atom": -2.68, "structure_is_by_analogy": true}, {"formula": "CO2", "space_group": "Pa-3", "share_of_atoms": 0.3, "formation_energy_eV_per_atom": -1.365, "structure_is_from": "the Materials Project"}, {"formula": "Li2CO3", "space_group": "C2/c", "share_of_atoms": 0.3, "formation_energy_eV_per_atom": -2.024, "structure_is_from": "the Materials Project"}], "energy_above_that_mixture_meV_per_atom": -77}, "notes_on_the_results": {"notes": ["Through its 4 O, Li shares edges with 3 Am, and corners with 4 C. Through its 10 O, Am shares edges with 3 Li, 4 Am and 2 C, and corners with 6 C. Through its 3 O, C shares an edge with 1 Am, and corners with 2 Li and 3 Am.", "The formation energy is relative to bcc Li, distorted double hcp Am (antiferromagnetic in r²SCAN, unlike the real metal), graphite and O₂ molecules.", "The relaxed crystal is itself among the listed phases, one built by analogy with a form of LiLaC₂O₆.", "The magnetic order is undecided, since the lowest states are too close to rank with confidence.", "The gap depends on the order: in r²SCAN and on the same k-points, another state, with opposed spins and no net moment, has a gap that is 0.09 eV wider.", "The band gap is direct, at Γ. Both edges of the gap belong to the majority spin. r²SCAN puts the filled 5f levels of americium too high and the empty ones too low, so the real gap may be much wider than r²SCAN's, as it was by 1.5 to 2 eV in our tests of three dioxides.", "Spin–orbit coupling changes the gap by at most a third, and on average narrows the direct gaps by under a third of the least one, so the bands are taken not to be inverted by it."]}, "run_times": {"relaxation_and_ground_state": ["r²SCAN single point, 4 runs (20 atoms, spin-polarised): from 41 s (48 k-points) to 81 s (60 k-points, light settings) on 4 vCPUs (Intel Xeon), summing to 3.8 min.", "r²SCAN single point, 13 runs (spin-polarised): from 7 s (20 atoms, 4×4×4 k-mesh, light settings) to 82 s (40 atoms, 90 k-points) on 16 vCPUs, summing to 6.7 min.", "r²SCAN relaxation (20 atoms, 105 k-points, spin-polarised, 9 steps): 1.8 min on 16 vCPUs (Intel Xeon).", "r²SCAN single point with band energies, 3 runs (20 atoms, spin-polarised): from 24 s (180 k-points, bands at 16 k-points) to 78 s (180 k-points, bands at 195 k-points) on 16 vCPUs, summing to 2.1 min.", "r²SCAN+SOC single point with band energies, 2 runs (20 atoms, 60 k-points): 55 s (bands at 19 k-points) and 6.4 min (with a search for the band edges over many further k-points) on 16 vCPUs.", "Together these used 5.0 vCPU-hours."]}}